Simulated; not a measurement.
{"formula": "CrNi6Zn", "space_group": "P4/mmm", "property": "magnetocrystalline anisotropy and orbital moments", "method": {"name": "r²SCAN with spin–orbit coupling, in the projected form, by second variation, summed by tetrahedra", "program": "dft", "known_error": "On 20 ferromagnetic metals in our tests, given their measured structures and orders, it had the measured easy direction for 16 and the anisotropy constant within a factor of two for 10, but another order can reverse its sign. r²SCAN has no unique form for spins that can tilt. On 60 random magnets with small cells, in the DFT code but with smearing, older PAW data and coarser k-meshes, the spin–orbit part in its multicollinear form, which we trust less, differed from the projected form's by a median of 21%, and had the other sign for 6. In the projected form, second variation came within 10% of self-consistent runs for 56 of the 58 of those that had both."}, "notes": ["The anisotropy is for 0 K, and includes the dipolar energy. We haven't tested the orbital moments against measurements.", "The remaining notes are on the crystal's structure and ground state.", "r²SCAN puts the magnetic metals Cr, Fe and Co too low in energy beside many of their compounds, so one that has been made can seem unstable, most of all where that element is among its competing phases.", "r²SCAN can give a metal moments that are too large, or that the real one lacks, and can choose the wrong order."], "structure": {"cell": {"a": 3.529, "c": 7.024}, "sites": [["Cr", "1a", 0, 0, 0], ["Ni", "1c", 0.5, 0.5, 0], ["Ni", "1d", 0.5, 0.5, 0.5], ["Ni", "4i", 0, 0.5, 0.2479], ["Zn", "1b", 0, 0, 0.5]], "relaxed_in": "r²SCAN", "starting_structure": "a calculated one from the Alexandria database"}, "values": {"anisotropy_constant_MJ_per_m3": -0.12, "anisotropy_energy_meV_per_magnetic_atom": -0.034, "easy_plane_at_right_angles_to": "c", "direction_is_clear_of_the_k_point_error": true, "spin_magnetisation_T": 0.07, "orbital_moments_μB": {"spins along c": {"Cr": 0.006, "Ni1": 0.025, "Ni2": 0.031, "Ni3": 0.029}, "spins along a": {"Cr": 0.002, "Ni1": 0.018, "Ni2": 0.043, "Ni3": 0.028}}}, "ground_state": {"method": "r²SCAN", "program": "dft", "energy_above_hull_meV_per_atom": 2, "magnetic_order": "ferrimagnetic"}, "notes_on_the_results": {"notes": ["In the calculated order, spins are parallel out to 3.53 Å, and opposed in all of the Cr–Ni2 pairs at 4.31 Å and in none of the Cr–Cr pairs at 4.99 Å. That leaves out the Ni atoms with smaller moments. An element's sites are numbered as they come in the structure. The real crystal's pattern can be another.", "Spin–orbit coupling is added to the collinear state by second variation. In r²SCAN the spin moments within atomic spheres are Cr 2.32, Ni1 −0.16, Ni2 −0.53, Ni3 −0.35 μB. The magnetic atoms are taken to be those of Cr and Ni2.", "The spins lie in the plane at right angles to c. Along c they cost 0.0336 meV per magnetic atom more, so K = −0.123 MJ/m³, to within about 0.050 from the k-points and how they are summed.", "In meV per magnetic atom, the energy along a less that along c is made of +0.0058 from spin–orbit coupling in second variation with smearing, −0.0201 from removing the smearing and −0.0193 from the dipolar fields between the atoms (without a sample's shape). Half the change in each element's spin–orbit energy is Cr −0.0098, Ni +0.0145, Zn −0.0007. That splits what two elements cause together equally between them, and would add up to the first part if second order were exact. The shares leave out what removing the smearing adds, so they are at best a rough guide to which element causes the anisotropy.", "Orbital moments are means over a site's atoms, projected on orthogonalised (Löwdin) atomic orbitals, in second variation, and positive where parallel to the atom's spin.", "The anisotropy field 2|K|/M would be 4.1 T, but no field, magnetic hardness or energy product is given as a value where μ₀M is under 0.2 T.", "The dipolar part is summed over the spin density of the run without spin–orbit coupling. It leaves out each atom's field on itself, taking an atom to be all the points that lie nearest to it.", "In its projected form, r²SCAN sees the spin density only along the direction that is being tested, so a tilt of the spins away from that direction has no exchange field.", "The finest k-mesh has 3,456 points. The directions' energies are summed on it by tetrahedra, which have no smearing but converge more slowly with the k-mesh. The density, the spin and orbital moments and the elements' shares have a Gaussian smearing of 0.1 eV. The PAW data and the cutoff, of 528 eV, are the defaults of the DFT code."]}, "run_times": {"this_property": ["r²SCAN single point (8 atoms, 432 k-points, spin-polarised): 23 s on 4 vCPUs (Intel Xeon).", "NumPy and SciPy, dipolar sum over the spin density: 4 s on 4 vCPUs (Intel Xeon).", "r²SCAN single point with force-theorem magnetic anisotropy, continued from the converged state (8 atoms, 432 k-points, 3,456-point k-mesh for the non-self-consistent bands, spin-polarised): 2.6 min on 4 vCPUs (Intel Xeon).", "Together these used 12 vCPU-minutes."]}}